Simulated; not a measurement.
{"title": "A matched pair for the selective deposition of Mo: MoCl₅, with SiMe₃(NMe₂) as the inhibitor, on Ru(10-10) and on SiO₂", "precursor": "MoCl₅ [molybdenum pentachloride]", "inhibitor": "SiMe₃(NMe₂) [(dimethylamino)trimethylsilane]", "co-reactant": "H₂ [hydrogen]", "series": ["Selective deposition: MoCl₅ [molybdenum pentachloride], after SiMe₃(NMe₂) [(dimethylamino)trimethylsilane], on two surfaces. The first is each member in turn, and the second is amorphous SiO₂ with 4.1 OH per nm²"], "method": "Plane-wave PAW DFT, on periodic slabs. Learned potentials quenched any glass and proposed the poses and paths, and r²SCAN+rVV10 refined the lowest, so it gives the structures, bond lengths and charges. The other functionals' energies are single points on those structures, with hybrids only where the slab has a gap. A lower pose or path may exist, and only a few sorts of first reaction were searched. On a layer those were up to three sorts at what is left of the surface, and one attack on the inhibitor.", "known_errors": "Such calculations failed our test of whether they predict a measured selectivity. A kinetic rule, which we fixed beforehand, turned their energies into a call of growth on one surface, on the other, or with no selectivity. It was right for 22 of 50 published cases (44%), where always saying “no selectivity” is right for 25. Of the 25 selective cases it got 6 and had 3 backwards, and it called 9 of the other 25 selective. Where all the functionals agreed it was right for 19 of 38. On 24 further cases it got 11, as does that same guess. This tests the slabs, the energies and that rule together, and says nothing of any one energy's accuracy. The simpler comparisons of rates that are given here weren't tested themselves, and neither they nor the methods' agreement should be read as a forecast of whether or where a film grows. Each surface is one small, ideal patch, which is taken to stay as it is. A rate is that of the most reactive site that was found, however scarce, so a face with few such sites can seem as reactive as one with many. Steps, grain boundaries, dirt, later reactions, the precursor's decomposition in the gas and the growth of nuclei are left out, so a ratio of first steps' rates isn't a film's selectivity. This method's transition states missed our check against measurements: r²SCAN+rVV10 put 18 of 19, mostly of small molecules on silicon and metals, lower against the gas than experiments do, and was off by 0.38 eV on average (76% of their mean size, or 3.7 decades in a rate at 250 °C), and rev-vdW-DF2 by 0.30 eV (59%). A second check judged r²SCAN+rVV10's mean errors by pass marks that we fixed beforehand. Its measurements are mostly of small molecules, and its desorptions mostly of weakly bound ones, near 200 K. The 55 free-energy barriers to desorption from metals were 22% off, mostly too high, which passes, but is no better than guessing one value for all (rev-vdW-DF2 was 30% off, mostly too low, and misses). Without Au and Ag r²SCAN+rVV10's error is 32%, which would miss. The 31 on bare oxides and graphite were 18% off, which passes (rev-vdW-DF2 was 29% off, and misses). The 20 prefactors of desorption were 1.5 decades off, mostly too high, which only just passes, but is no better than guessing one value for all. The 16 free-energy barriers to a first reaction on metals were 26% off, mostly too low, which misses (rev-vdW-DF2 was 26% off, mostly too low, and misses). The 14 free-energy barriers to a layer's decomposition on metals were 51% off, mostly too high, which misses, and is no better than guessing one value for all (rev-vdW-DF2 was 50% off, and misses). The worst was four times too high, in a perfect layer that left its fragments no free site, and 3 more layers gave no value. The 10 chances that a precursor reacts at a collision were 4.2 decades off, too high in 8, which misses, and is no better than guessing one value for all (rev-vdW-DF2 was 4.0 decades off, too high in 8, and misses). About half of those references are our estimates from the dose that saturates a face, whereas the calculation is for its best site. The 12 chances that H₂ or CH₄ reacts at a collision with a metal were 1.6 decades off, too high in 12, which passes (rev-vdW-DF2 was 1.0 decades off, too high in 10, and passes). The 43 full layers' densities were 27% off, which misses. On metals the outcome was right for 42 of 43 molecules that react on heating, and 18 of 27 that leave whole, which misses. Another 5 of its slowest cases hadn't ended. No rate was checked for a precursor of Mo, Ru or Hf, on a native oxide, or for any precursor on a layer. The SiO₂ slab isn't in its lowest form. The values here count from the slab as it was prepared, unless they say otherwise.", "definitions": "Energies are electronic ones, in eV, with no zero-point term. A binding energy, a top and a reaction energy count from the surface and the molecule apart, and are negative where they lie lower. A reaction's top is its highest saddle, or what stands in for one, and its products may lie higher still. Its barrier is that top above the whole molecule's bound state, as it's given. No barrier was searched between that state and the gas or a path's start, so the desorption barrier is taken as the binding's size. A reaction's values are those of the site where its path was followed, and its product may lie lower at another. A table of the fastest reaction's rates takes each method's own fastest at each temperature. But on a layer each reaction's way in from the gas was followed too, and gives the top where it's the harder step. A layer's loss counts from the intact layer, with any co-reactant apart. It's that of one of the better-held molecules, so a weaker one may go sooner, and the last ones later. A method that has no value for it is given r²SCAN+rVV10's in the fates. Those and the uptakes are a freshly dosed layer's, before any co-reactant. A star marks what is bound to the surface, and ·H a molecule or ligand that has taken up a hydrogen.", "rates": {"about": "Rates are by transition-state theory, from each named method's energies on r²SCAN+rVV10's structures, with a value for each temperature. The spread is the range of the methods' logarithms. rev-vdW-DF2 and optB88-vdW are close kin, so their agreement shows little. Gases are ideal, with their translation, rigid rotation, symmetry number and spin. Calculated vibrations are r²SCAN+rVV10's harmonic ones, of the whole molecule and of the surface's light atoms that it engages. A small imaginary one counts as real, and any under 50 cm⁻¹ is raised to that. Vibrations from the clean face are r²SCAN+rVV10's harmonic ones for the same sort of state without the inhibitor, so they leave out any entropy that crowding takes. Estimated vibrations come from a rule of ours, which turns a gas's rigid motions into soft vibrations and is fitted to calculated ones, so their prefactors are only typical ones. On 919 calculated states, most of them outside that fit, it misses the free energy's thermal part by 12% on average (about 13-fold in a rate at 280 °C), and by far more with bulky ligands, so it's shifted to match a like calculated state where there is one. Every site is taken to cover 0.2 nm², to match the calculated one, to ignore its neighbours and to trap each molecule that strikes it while it's empty. Desorption follows from that by detailed balance. “At once” marks a constant over kT/h, about 10¹³ s⁻¹, where this theory fails and no spread is given. A reaction's rate is how fast an unreacted site is converted for good, if that were its only reaction. A product can fall back until its by-product leaves, or until a further step uses it up, which is assumed to take a second. Only the time that a site spends unreacted is counted, so a rate can exceed that step's. A layer's group that leaves as a molecule counts as lost only once it's in the gas. An H atom that splits off an arriving molecule on a metal is assumed not to return. The rate includes the wait for a molecule, so it can't exceed the collisions, and methods that all reach that limit may still differ on the barrier. Tunnelling, other conformers and a weakly bound molecule's free gliding are left out, so the spread isn't the whole error. These are single steps on an ideal face, and not rates of growth.", "celsius": [250, 400, 550], "pressures_Pa": {"precursor": 10, "inhibitor": 100, "co-reactant": 100}}, "surfaces": {"Ru(10-10)": {"is": "bare Ru(10-10)", "note": "In r²SCAN+rVV10 this slab is slightly lower with weak magnetic moments, which are probably an artefact of the functional.", "work_function_eV": {"r²SCAN+rVV10": 4.86}}, "SiO₂": {"is": "amorphous SiO₂ with 4.1 OH per nm²", "note": "This is one patch of 1.5 nm² of one glass, whose sites differ from each other and from other patches'. It has strained small rings, and hollows about 5 Å deep.", "slab's_band_edges_from_the_vacuum_eV": {"r²SCAN+rVV10": {"highest_filled": -8.15, "lowest_empty": -1.93}, "HSE06-D3(BJ)": {"highest_filled": -9.09, "lowest_empty": -1.75}}}}, "precursor_on_the_clean_surfaces": {"Ru(10-10)": {"cell": "0.92 nm², 64 atoms before the gas, 3×3 k-points and 510 eV", "whole_molecule": {"held_by": "4 bonds between its Mo and the face's Ru and 6 bonds between its Cl and the face's Ru", "shortest_distances_Å": {"its Mo to the face's Ru": 2.68, "its Cl to the face's Ru": 2.34}, "its_most_stretched_bond": "Mo–Cl, by 14%", "bader_charge_of_the_bound_molecule_e": -1.06, "binding_energy_eV": {"r²SCAN+rVV10": -7.35, "rev-vdW-DF2": -6.97, "optB88-vdW": -6.79, "spread": "0.56 eV (8%)"}, "vibrations": "calculated", "desorption": {"log10_prefactor_per_second_at_400_C": 18.8, "log10_rate_constant_per_second": {"r²SCAN+rVV10": [-50.7, -35.2, -25.4], "rev-vdW-DF2": [-47.1, -32.4, -23.1], "optB88-vdW": [-45.3, -31.0, -22.0], "spread": [5.4, 4.2, 3.4]}}}, "fastest_reaction_by_r²SCAN+rVV10_at_400_C": {"equation": "MoCl₅ → MoCl₄* + Cl*", "sort": "scission of its Mo–Cl bond", "lengths_at_its_top_Å": {"Mo–Cl, parting": 3.27}, "bader_charge_of_the_gas's_atoms_at_its_end_e": -1.37, "barrier_eV": {"r²SCAN+rVV10": 0.22, "rev-vdW-DF2": 0.23, "optB88-vdW": 0.21, "spread": "0.02 eV (9%)"}, "top_eV": {"r²SCAN+rVV10": -7.14, "rev-vdW-DF2": -6.74, "optB88-vdW": -6.58, "spread": "0.56 eV (8%)"}, "reaction_energy_eV": {"r²SCAN+rVV10": -8.13, "rev-vdW-DF2": -7.62, "optB88-vdW": -7.4, "spread": "0.73 eV (9%)"}, "vibrations": "calculated", "log10_prefactor_per_second_at_400_C": 12.9}, "log10_rate_of_the_fastest_reaction_per_site_per_second": {"r²SCAN+rVV10": [4.1, 4.1, 4.0], "rev-vdW-DF2": [4.1, 4.0, 3.7], "optB88-vdW": [4.1, 4.0, 3.6], "spread": [0.0, 0.1, 0.4]}}, "SiO₂": {"cell": "1.45 nm², 101 atoms before the gas, 1×1 k-points and 540 eV", "whole_molecule": {"held_by": "1 bond between its Mo and the face's O and 1 hydrogen bond between its Cl and the face's H", "shortest_distances_Å": {"its Mo to the face's O": 2.28, "its Cl to the face's H": 2.11}, "bader_charge_of_the_bound_molecule_e": -0.04, "binding_energy_eV": {"r²SCAN+rVV10": -1.08, "rev-vdW-DF2": -0.9, "optB88-vdW": -1.18, "HSE06-D3(BJ)": -1.15, "spread": "0.28 eV (26%)"}, "vibrations": "calculated", "desorption": {"log10_prefactor_per_second_at_400_C": 17.6, "log10_rate_constant_per_second": {"r²SCAN+rVV10": [8.3, 10.4, 11.7], "rev-vdW-DF2": [10.0, 11.7, 12.8], "optB88-vdW": [7.4, 9.7, 11.1], "HSE06-D3(BJ)": [7.6, 9.9, 11.3], "spread": [2.6, 2.0, 1.7]}}}, "fastest_reaction_by_r²SCAN+rVV10_at_400_C": {"equation": "O–H* + MoCl₅ → O–MoCl₄* + HCl", "doubts": ["Some of these results are doubtful; see the notes after them."], "sort": "exchange of its Cl with the face's O–H", "lengths_at_its_top_Å": {"O–H, parting": 1.83, "H–Cl, forming": 1.31, "Mo–O, forming": 1.96}, "barrier_eV": {"r²SCAN+rVV10": 0.66, "rev-vdW-DF2": 0.6, "optB88-vdW": 0.56, "HSE06-D3(BJ)": 0.64, "spread": "0.10 eV (15%)"}, "top_eV": {"r²SCAN+rVV10": -0.41, "rev-vdW-DF2": -0.31, "optB88-vdW": -0.62, "HSE06-D3(BJ)": -0.51, "spread": "0.31 eV (76%)"}, "reaction_energy_with_the_by_product_in_the_gas_eV": {"r²SCAN+rVV10": -0.2, "rev-vdW-DF2": -0.15, "optB88-vdW": -0.4, "HSE06-D3(BJ)": -0.35, "spread": "0.25 eV (125%)"}, "the_same_with_the_product_settled_to_a_lower_form_which_the_rates_do_not_use_eV": {"r²SCAN+rVV10": -0.67, "rev-vdW-DF2": -0.5, "optB88-vdW": -0.65, "HSE06-D3(BJ)": -0.72, "spread": "0.22 eV (33%)"}, "desorption_barrier_of_the_by_product_eV": {"r²SCAN+rVV10": 0.34, "rev-vdW-DF2": 0.31, "optB88-vdW": 0.4, "HSE06-D3(BJ)": 0.37, "spread": "0.09 eV (26%)"}, "vibrations": "calculated", "log10_prefactor_per_second_at_400_C": 13.3, "notes_on_the_results": {"doubts": ["Another proposed path, which might be lower, came to nothing in DFT."]}}, "log10_rate_of_the_fastest_reaction_per_site_per_second": {"r²SCAN+rVV10": [3.1, 2.3, 1.8], "rev-vdW-DF2": [2.2, 1.6, 1.2], "optB88-vdW": [4.1, 3.7, 3.1], "HSE06-D3(BJ)": [3.8, 3.0, 2.4], "spread": [1.9, 2.1, 1.9]}, "other_reactions": [{"equation": "MoCl₅ → MoCl₄* + Cl*", "no_result": "DFT followed it, but its top, its product or its rate was unsound, so its values are left out. As calculated it wasn't clearly faster than those that are given, though it might be."}]}}, "inhibitor_on_the_clean_surfaces": {"Ru(10-10)": {"cell": "0.92 nm², 64 atoms before the gas, 3×3 k-points and 510 eV", "whole_molecule": {"held_by": "1 bond between its N and the face's Ru", "shortest_distances_Å": {"its N to the face's Ru": 2.3}, "its_most_stretched_bond": "Si–N, by 5%", "bader_charge_of_the_bound_molecule_e": 0.03, "binding_energy_eV": {"r²SCAN+rVV10": -1.87, "rev-vdW-DF2": -1.58, "optB88-vdW": -1.63, "spread": "0.29 eV (16%)"}, "vibrations": "calculated", "desorption": {"log10_prefactor_per_second_at_400_C": 18.7, "log10_rate_constant_per_second": {"r²SCAN+rVV10": [1.5, 5.3, 7.8], "rev-vdW-DF2": [4.2, 7.5, 9.5], "optB88-vdW": [3.8, 7.2, 9.3], "spread": [2.7, 2.2, 1.7]}}}, "fastest_reaction_by_r²SCAN+rVV10_at_400_C": {"equation": "SiMe₃(NMe₂) → C₅H₁₄NSi* + H*, by C–H scission", "doubts": ["Some of these results are doubtful; see the notes after them."], "sort": "scission of one of its C–H bonds", "lengths_at_its_top_Å": {"C–H, parting": 1.49}, "bader_charge_of_the_gas's_atoms_at_its_end_e": -0.53, "barrier_eV": {"r²SCAN+rVV10": 0.39, "rev-vdW-DF2": 0.35, "optB88-vdW": 0.4, "spread": "0.05 eV (13%)"}, "top_eV": {"r²SCAN+rVV10": -1.48, "rev-vdW-DF2": -1.23, "optB88-vdW": -1.23, "spread": "0.25 eV (17%)"}, "reaction_energy_eV": {"r²SCAN+rVV10": -2.36, "rev-vdW-DF2": -2.08, "optB88-vdW": -2.09, "spread": "0.28 eV (12%)"}, "vibrations": "calculated", "log10_prefactor_per_second_at_400_C": 12.8, "notes_on_the_results": {"doubts": ["By r²SCAN+rVV10 at 400 °C its H could return within a second, so its rate holds only if that H is carried off.", "Its reaction energy is that of a lower form of the product, to which no way was calculated."]}}, "log10_rate_of_the_fastest_reaction_per_site_per_second": {"r²SCAN+rVV10": [5.3, 5.3, 5.2], "rev-vdW-DF2": [5.3, 5.3, 5.2], "optB88-vdW": [5.3, 5.3, 5.2], "spread": [0.0, 0.0, 0.0]}, "other_reactions": [{"equation": "SiMe₃(NMe₂) → SiMe₃* + NMe₂*", "r²SCAN+rVV10": {"top_eV": -0.77, "reaction_energy_eV": -2.11}, "notes_on_the_results": {"doubts": ["At 400 °C its product mostly falls back."]}}]}, "SiO₂": {"cell": "1.45 nm², 101 atoms before the gas, 1×1 k-points and 540 eV", "whole_molecule": {"held_by": "1 hydrogen bond between its N and the face's H", "shortest_distances_Å": {"its N to the face's H": 1.61}, "its_most_stretched_bond": "Si–N, by 3%", "bader_charge_of_the_bound_molecule_e": 0.12, "binding_energy_eV": {"r²SCAN+rVV10": -1.08, "rev-vdW-DF2": -1.06, "optB88-vdW": -1.3, "HSE06-D3(BJ)": -1.18, "ωB97M-V": -1.06, "spread": "0.24 eV (22%)"}, "vibrations": "calculated", "desorption": {"log10_prefactor_per_second_at_400_C": 18.2, "log10_rate_constant_per_second": {"r²SCAN+rVV10": [8.8, 10.9, 12.2], "rev-vdW-DF2": [9.0, 11.1, 12.4], "optB88-vdW": [6.7, 9.3, 10.9], "HSE06-D3(BJ)": [7.9, 10.2, 11.7], "ωB97M-V": [9.1, 11.1, 12.4], "spread": [2.4, 1.8, 1.5]}}}, "fastest_reaction_by_r²SCAN+rVV10_at_400_C": {"equation": "O–H* + SiMe₃(NMe₂) → O–SiMe₃* + HNMe₂", "doubts": ["Some of these results are doubtful; see the notes after them."], "sort": "exchange of its NMe₂ with the face's O–H", "lengths_at_its_top_Å": {"O–H, parting": 2.16, "H–N, forming": 1.02, "Si–O, forming": 1.93}, "barrier_eV": {"r²SCAN+rVV10": 0.45, "rev-vdW-DF2": 0.48, "optB88-vdW": 0.43, "HSE06-D3(BJ)": 0.54, "ωB97M-V": 0.38, "spread": "0.16 eV (36%)"}, "top_eV": {"r²SCAN+rVV10": -0.64, "rev-vdW-DF2": -0.59, "optB88-vdW": -0.87, "HSE06-D3(BJ)": -0.64, "ωB97M-V": -0.68, "spread": "0.28 eV (44%)"}, "reaction_energy_with_the_by_product_in_the_gas_eV": {"r²SCAN+rVV10": -0.99, "rev-vdW-DF2": -0.92, "optB88-vdW": -1.02, "HSE06-D3(BJ)": -1.01, "ωB97M-V": -1.0, "spread": "0.10 eV (10%)"}, "desorption_barrier_of_the_by_product_eV": {"r²SCAN+rVV10": 0.51, "rev-vdW-DF2": 0.47, "optB88-vdW": 0.66, "HSE06-D3(BJ)": 0.54, "ωB97M-V": 0.54, "spread": "0.19 eV (37%)"}, "vibrations": "calculated", "log10_prefactor_per_second_at_400_C": 12.1, "notes_on_the_results": {"doubts": ["An approximate top stands in for its transition state, so its rate is rough.", "Its top is a saddle that a separate search of ours found, and wasn't converged again here."]}}, "log10_rate_of_the_fastest_reaction_per_site_per_second": {"r²SCAN+rVV10": [3.3, 2.4, 1.7], "rev-vdW-DF2": [2.8, 2.0, 1.4], "optB88-vdW": [5.1, 4.1, 3.2], "HSE06-D3(BJ)": [3.3, 2.3, 1.7], "ωB97M-V": [3.7, 2.6, 2.0], "spread": [2.3, 2.1, 1.8]}}}, "inhibitor_layers": {"Ru(10-10)": {"form": "a layer of SiC₅H₁₄N from SiMe₃(NMe₂), held by C–Ru and N–Ru bonds (SiMe₃(NMe₂) → SiC₅H₁₄N* + ½ H₂)", "doubts": ["Some of these results are doubtful; see the notes after them."], "molecules_in_the_cell": 2, "molecules_per_nm2": 2.2, "height_Å": 5.8, "bonds_to_the_face": {"C–Ru": {"for_each_molecule": 1.0, "mean_Å": 2.13}, "N–Ru": {"for_each_molecule": 0.5, "mean_Å": 2.24}}, "share_of_the_face_hidden_from_above": 0.79, "widest_opening_from_above_Å": 3.9, "widest_opening_with_one_missing_Å": 4.4, "energy_of_adding_the_first_eV": {"r²SCAN+rVV10": -1.75, "rev-vdW-DF2": -1.53, "optB88-vdW": -1.42, "spread": "0.33 eV (19%)"}, "loss_by_heat": {"equation": "C₅H₁₄NSi* → CH₂* + C₄H₁₂NSi*", "doubts": ["Only the scission of one of each molecule's Si–C bonds was searched. Its other bonds may part far sooner.", "Some of these results are doubtful; see the notes after them."], "top_eV": {"r²SCAN+rVV10": 0.27, "rev-vdW-DF2": 0.23, "optB88-vdW": 0.28, "spread": "0.05 eV (19%)"}, "reaction_energy_eV": {"r²SCAN+rVV10": -0.29, "rev-vdW-DF2": -0.29, "optB88-vdW": -0.24, "spread": "0.05 eV (17%)"}, "vibrations": "calculated and estimated", "log10_rate_of_crossing_its_top_per_molecule_per_second": {"r²SCAN+rVV10": [9.9, 10.5, 10.8], "rev-vdW-DF2": [10.3, 10.8, 11.1], "optB88-vdW": [9.8, 10.4, 10.8], "spread": [0.5, 0.4, 0.3]}, "notes_on_the_results": {"doubts": ["By r²SCAN+rVV10 at 400 °C its product mostly falls back, so its rate of crossing is an upper limit on its decomposing by this path.", "In C₅H₁₄NSi* → CH₂* + C₄H₁₂NSi* nothing was followed to the gas. Its products lie where the path ended, which may be far above their lowest places. So the molecule may decompose nearly as fast as it crosses that top."]}}, "notes_on_the_results": {"doubts": ["The program warned of the cell with 3 molecules (density in vacuum, unconfirmed state)."]}}, "SiO₂": {"form": "a layer of SiC₃H₉ from SiMe₃(NMe₂), held by Si–O bonds, in place of some of the face's H (SiMe₃(NMe₂) + H* → SiC₃H₉* + C₂H₇N)", "molecules_in_the_cell": 4, "molecules_per_nm2": 2.8, "height_Å": 3.1, "bonds_to_the_face": {"Si–O": {"for_each_molecule": 1.0, "mean_Å": 1.67}}, "share_of_the_face_hidden_from_above": 0.79, "widest_opening_from_above_Å": 3.2, "widest_opening_with_one_missing_Å": 5.1, "face's_protons_left_in_the_cell": {"O–H": 2}, "energy_of_adding_the_first_eV": {"r²SCAN+rVV10": -1.06, "rev-vdW-DF2": -0.97, "optB88-vdW": -1.11, "HSE06-D3(BJ)": -1.12, "ωB97M-V": -1.06, "spread": "0.15 eV (14%)"}, "loss_by_heat": {"equation": "C₃H₉OSi* + H* → C₃H₁₀OSi", "doubts": ["Some of these results are doubtful; see the notes after them."], "top_eV": {"r²SCAN+rVV10": 1.49, "rev-vdW-DF2": 1.39, "optB88-vdW": 1.46, "HSE06-D3(BJ)": 1.59, "ωB97M-V": 1.52, "spread": "0.20 eV (13%)"}, "reaction_energy_with_the_by_product_in_the_gas_eV": {"r²SCAN+rVV10": 2.16, "rev-vdW-DF2": 1.95, "optB88-vdW": 2.21, "HSE06-D3(BJ)": 2.31, "ωB97M-V": 2.17, "spread": "0.36 eV (17%)"}, "vibrations": "calculated and estimated", "log10_rate_per_molecule_per_second": {"r²SCAN+rVV10": [-1.4, 2.0, 4.1], "rev-vdW-DF2": [-0.4, 2.7, 4.7], "optB88-vdW": [-1.5, 2.2, 4.3], "HSE06-D3(BJ)": [-2.5, 1.3, 3.5], "ωB97M-V": [-1.7, 1.8, 3.9], "spread": [2.1, 1.4, 1.2]}, "notes_on_the_results": {"doubts": ["Its top has no imaginary vibration among the atoms that were moved, so it's very flat, or needs more of the face to move.", "A path with a saddle 0.28 eV lower was passed over, for its poorer product or its other stages.", "The step C₃H₉OSi* + H* → C₃H₁₀OSi uses up a cell's 2 remaining acidic H, so by itself it can take at most 2 of its 4 molecules, and only thins the layer.", "The layer is crowded, in that its weakest molecule gains 0.4 eV less than a lone one in r²SCAN+rVV10. Any one molecule's loss can relieve that, so a fast loss may only thin the layer."]}}, "loss_by_H₂": {"equation": "C₃H₉Si* + H₂ → C₃H₁₀Si + H*", "doubts": ["Some of these results are doubtful; see the notes after them."], "top_eV": {"r²SCAN+rVV10": 2.46, "rev-vdW-DF2": 2.38, "optB88-vdW": 2.44, "HSE06-D3(BJ)": 2.45, "ωB97M-V": 2.59, "spread": "0.21 eV (9%)"}, "reaction_energy_with_the_by_product_in_the_gas_eV": {"rev-vdW-DF2": 1.13, "optB88-vdW": 1.4, "HSE06-D3(BJ)": 1.21, "ωB97M-V": 1.29}, "vibrations": "calculated", "log10_rate_per_molecule_per_second": {"rev-vdW-DF2": [-19.4, -14.2, -10.9], "optB88-vdW": [-20.0, -14.7, -11.3], "HSE06-D3(BJ)": [-14.7, -11.3], "ωB97M-V": [-21.4, -15.8, -12.2]}, "notes_on_the_results": {"doubts": ["The layer is crowded, in that its weakest molecule gains 0.4 eV less than a lone one in r²SCAN+rVV10. Any one molecule's loss can relieve that, so a fast loss may only thin the layer."]}}}}, "precursor_on_a_full_layer": {"Ru(10-10)": {"note": "These take the layer as given, though r²SCAN+rVV10 doesn't show it to stay at 250 or 400 or 550 °C.", "cell": "0.92 nm², with 106 atoms in the slab and its layer, 3×3 k-points and a cutoff of 510 eV", "not_searched": ["No further reaction was searched, since in the learned potential the precursor reacts freely with the face itself."], "whole_molecule": {"held_by": "bonding of its Mo to the face's Ru and bonding of its Cl to the face's Ru", "shortest_distances_Å": {"its Mo to the face's Ru": 2.64}, "height_of_its_Mo_above_the_undisturbed_layer's_highest_heavy_atom_Å": -3.9, "bader_charge_of_the_bound_molecule_e": -1.29, "binding_energy_eV": {"r²SCAN+rVV10": -5.54, "rev-vdW-DF2": -5.16, "optB88-vdW": -5.04, "spread": "0.50 eV (9%)"}, "vibrations": "estimated", "desorption": {"log10_prefactor_per_second_at_400_C": 19.1, "log10_rate_constant_per_second": {"r²SCAN+rVV10": [-33.5, -21.8, -14.3], "rev-vdW-DF2": [-29.9, -18.9, -12.0], "optB88-vdW": [-28.6, -18.0, -11.2], "spread": [4.9, 3.8, 3.1]}}}, "fastest_reaction_by_r²SCAN+rVV10_at_400_C": {"equation": "MoCl₅ → MoCl₄* + Cl*", "doubts": ["Some of these results are doubtful; see the notes after them."], "sort": "scission of its Mo–Cl bond", "lengths_at_its_top_Å": {"Mo–Cl, parting": 3.31}, "barrier_eV": {"r²SCAN+rVV10": 0.37, "rev-vdW-DF2": 0.4, "optB88-vdW": 0.38, "spread": "0.03 eV (8%)"}, "top_eV": {"r²SCAN+rVV10": -5.17, "rev-vdW-DF2": -4.76, "optB88-vdW": -4.65, "spread": "0.52 eV (10%)"}, "reaction_energy_eV": {"r²SCAN+rVV10": -5.2, "rev-vdW-DF2": -4.79, "optB88-vdW": -4.66, "spread": "0.54 eV (10%)"}, "vibrations": "from the clean face and estimated", "log10_prefactor_per_second_at_400_C": 13.2, "notes_on_the_results": {"doubts": ["By r²SCAN+rVV10 at 400 °C its product mostly falls back, so its rate rests on the assumed further step, and would be higher if that is quicker."]}}, "log10_rate_of_the_fastest_reaction_per_site_per_second": {"r²SCAN+rVV10": [-3.5, -2.7, -2.1], "rev-vdW-DF2": [-3.8, -2.9, -2.3], "optB88-vdW": [-3.9, -2.9, -2.3], "spread": [0.4, 0.2, 0.2]}}, "SiO₂": {"note": "These take the layer as given, though r²SCAN+rVV10 doesn't show it to stay at 400 or 550 °C.", "cell": "1.45 nm², with 149 atoms in the slab and its layer, 1×1 k-points and a cutoff of 540 eV", "not_searched": ["The clean face's reaction MoCl₅ → MoCl₄* + Cl* wasn't searched here."], "whole_molecule": {"held_by": "no bond or hydrogen bond, going by distances", "shortest_distances_Å": {"its Cl to an inhibitor's H": 2.87}, "height_of_its_Mo_above_the_undisturbed_layer's_highest_heavy_atom_Å": 1.3, "bader_charge_of_the_bound_molecule_e": -0.01, "binding_energy_eV": {"r²SCAN+rVV10": -0.56, "rev-vdW-DF2": -0.51, "optB88-vdW": -0.76, "HSE06-D3(BJ)": -0.73, "spread": "0.25 eV (45%)"}, "vibrations": "estimated", "desorption": {"log10_rate_constant_per_second": {"r²SCAN+rVV10": [12.5, "at once", "at once"], "rev-vdW-DF2": [13.0, "at once", "at once"], "optB88-vdW": [10.6, 12.0, 12.8], "HSE06-D3(BJ)": [10.9, 12.2, 12.9], "spread": [2.4, null, null]}}}, "fastest_reaction_by_r²SCAN+rVV10_at_400_C": {"equation": "O–[C₃H₉Si]* + MoCl₅ → O–MoCl₄* + [C₃H₉Si]Cl, where the inhibitor's group is in square brackets", "sort": "an attack across the Si–O bond that anchors the inhibitor", "lengths_at_its_top_Å": {"Si–O, parting": 2.84, "Si–Cl, forming": 3.61, "Mo–O, forming": 1.97}, "barrier_eV": {"r²SCAN+rVV10": 1.67, "rev-vdW-DF2": 1.73, "optB88-vdW": 1.61, "HSE06-D3(BJ)": 1.74, "spread": "0.13 eV (8%)"}, "top_eV": {"r²SCAN+rVV10": 1.11, "rev-vdW-DF2": 1.22, "optB88-vdW": 0.86, "HSE06-D3(BJ)": 1.01, "spread": "0.36 eV (32%)"}, "reaction_energy_with_the_by_product_in_the_gas_eV": {"r²SCAN+rVV10": 0.11, "rev-vdW-DF2": 0.23, "optB88-vdW": 0.24, "HSE06-D3(BJ)": 0.0, "spread": "0.24 eV (218%)"}, "desorption_barrier_of_the_by_product_eV": {"r²SCAN+rVV10": 0.28, "rev-vdW-DF2": 0.19, "optB88-vdW": 0.57, "HSE06-D3(BJ)": 0.31, "spread": "0.38 eV (136%)"}, "vibrations": "estimated", "log10_prefactor_per_second_at_400_C": 12.2}, "log10_rate_of_the_fastest_reaction_per_site_per_second": {"r²SCAN+rVV10": [-12.0, -9.5, -7.8], "rev-vdW-DF2": [-13.1, -10.3, -8.5], "optB88-vdW": [-9.6, -7.6, -6.3], "HSE06-D3(BJ)": [-11.1, -8.7, -7.2], "spread": [3.5, 2.7, 2.2]}, "other_reactions": [{"equation": "O–H* + MoCl₅ → O–MoCl₄* + HCl", "doubts": ["Some of these results are doubtful; see the notes after them."], "r²SCAN+rVV10": {"top_eV": 1.68, "reaction_energy_with_the_by_product_in_the_gas_eV": 0.57}, "notes_on_the_results": {"doubts": ["Its saddle wasn't followed down to the reactants and the products."]}}]}}, "precursor_on_a_layer_with_one_molecule_missing": {"Ru(10-10)": {"note": "These take the layer as given, though r²SCAN+rVV10 doesn't show it to stay at 250 or 400 or 550 °C.", "cell": "0.92 nm², with 85 atoms in the slab and its layer, 3×3 k-points and a cutoff of 510 eV", "doubts": ["Some of these results are doubtful; see the notes after them."], "not_searched": ["No further reaction was searched, since in the learned potential the precursor reacts freely with the face itself."], "whole_molecule": {"held_by": "bonding of its Mo to the face's Ru and bonding of its Cl to the face's Ru", "shortest_distances_Å": {"its Mo to the face's Ru": 2.65}, "height_of_its_Mo_above_the_undisturbed_layer's_highest_heavy_atom_Å": -3.1, "bader_charge_of_the_bound_molecule_e": -1.23, "binding_energy_eV": {"r²SCAN+rVV10": -6.35, "rev-vdW-DF2": -6.0, "optB88-vdW": -5.82, "spread": "0.53 eV (8%)"}, "vibrations": "estimated", "desorption": {"log10_prefactor_per_second_at_400_C": 19.1, "log10_rate_constant_per_second": {"r²SCAN+rVV10": [-41.3, -27.8, -19.3], "rev-vdW-DF2": [-37.9, -25.2, -17.2], "optB88-vdW": [-36.2, -23.9, -16.1], "spread": [5.1, 3.9, 3.2]}}}, "fastest_reaction_by_r²SCAN+rVV10_at_400_C": {"equation": "MoCl₅ → MoCl₄* + Cl*", "doubts": ["Some of these results are doubtful; see the notes after them."], "sort": "scission of its Mo–Cl bond", "lengths_at_its_top_Å": {"Mo–Cl, parting": 2.79}, "barrier_eV": {"r²SCAN+rVV10": 0.42, "rev-vdW-DF2": 0.47, "optB88-vdW": 0.46, "spread": "0.05 eV (12%)"}, "top_eV": {"r²SCAN+rVV10": -5.94, "rev-vdW-DF2": -5.53, "optB88-vdW": -5.36, "spread": "0.58 eV (10%)"}, "reaction_energy_eV": {"r²SCAN+rVV10": -6.61, "rev-vdW-DF2": -6.13, "optB88-vdW": -5.96, "spread": "0.65 eV (10%)"}, "vibrations": "from the clean face and estimated", "log10_prefactor_per_second_at_400_C": 13.2, "notes_on_the_results": {"doubts": ["By r²SCAN+rVV10 at 400 °C its product mostly falls back, so its rate rests on the assumed further step, and would be higher if that is quicker, as when its parts move apart on the metal or one of them desorbs."]}}, "log10_rate_of_the_fastest_reaction_per_site_per_second": {"r²SCAN+rVV10": [2.2, 1.8, 1.5], "rev-vdW-DF2": [1.0, 0.9, 0.8], "optB88-vdW": [1.1, 1.0, 0.9], "spread": [1.2, 0.9, 0.7]}, "notes_on_the_results": {"doubts": ["The search moved inhibitors by up to 4.1 Å across the face, and the energies include that. No barrier to those moves was calculated, so the layer may block more than this shows."]}}, "SiO₂": {"note": "These take the layer as given, though r²SCAN+rVV10 doesn't show it to stay at 400 or 550 °C.", "cell": "1.45 nm², with 137 atoms in the slab and its layer, 1×1 k-points and a cutoff of 540 eV", "not_searched": ["The clean face's reaction MoCl₅ → MoCl₄* + Cl* wasn't searched here."], "whole_molecule": {"held_by": "no bond or hydrogen bond, going by distances", "shortest_distances_Å": {"its Cl to the face's Si": 3.53}, "height_of_its_Mo_above_the_undisturbed_layer's_highest_heavy_atom_Å": 0.4, "bader_charge_of_the_bound_molecule_e": 0.0, "binding_energy_eV": {"r²SCAN+rVV10": -0.66, "rev-vdW-DF2": -0.58, "optB88-vdW": -0.86, "HSE06-D3(BJ)": -0.81, "spread": "0.28 eV (42%)"}, "vibrations": "estimated", "desorption": {"log10_prefactor_per_second_at_400_C": 16.5, "log10_rate_constant_per_second": {"r²SCAN+rVV10": [11.6, 12.7, "at once"], "rev-vdW-DF2": [12.4, "at once", "at once"], "optB88-vdW": [9.6, 11.2, 12.2], "HSE06-D3(BJ)": [10.1, 11.6, 12.5], "spread": [2.8, null, null]}}}, "fastest_reaction_by_r²SCAN+rVV10_at_400_C": {"equation": "O–H* + MoCl₅ → O–MoCl₄* + HCl", "sort": "exchange of its Cl with the face's O–H", "lengths_at_its_top_Å": {"O–H, parting": 1.31, "H–Cl, forming": 1.47, "Mo–O, forming": 1.99}, "barrier_eV": {"r²SCAN+rVV10": 0.84, "rev-vdW-DF2": 0.98, "optB88-vdW": 0.98, "HSE06-D3(BJ)": 1.0, "spread": "0.16 eV (19%)"}, "top_eV": {"r²SCAN+rVV10": 0.18, "rev-vdW-DF2": 0.41, "optB88-vdW": 0.12, "HSE06-D3(BJ)": 0.19, "spread": "0.29 eV (161%)"}, "reaction_energy_with_the_by_product_in_the_gas_eV": {"r²SCAN+rVV10": 0.12, "rev-vdW-DF2": 0.32, "optB88-vdW": 0.11, "HSE06-D3(BJ)": 0.03, "spread": "0.29 eV (242%)"}, "vibrations": "calculated and from the clean face and estimated", "log10_prefactor_per_second_at_400_C": 12.1, "notes_on_the_results": {"doubts": ["In DFT its products didn't keep the equation's bonds while they lay together on the surface, so only their energy apart is given."]}}, "log10_rate_of_the_fastest_reaction_per_site_per_second": {"r²SCAN+rVV10": [-2.1, -1.8, -1.5], "rev-vdW-DF2": [-4.3, -3.5, -3.0], "optB88-vdW": [-1.5, -1.3, -1.2], "HSE06-D3(BJ)": [-2.2, -1.9, -1.6], "spread": [2.8, 2.2, 1.8]}, "other_reactions": [{"equation": "O–[C₃H₉Si]* + MoCl₅ → O–MoCl₄* + [C₃H₉Si]Cl, where the inhibitor's group is in square brackets", "doubts": ["Some of these results are doubtful; see the notes after them."], "r²SCAN+rVV10": {"top_eV": 1.19, "reaction_energy_with_the_by_product_in_the_gas_eV": -0.05}, "notes_on_the_results": {"doubts": ["Its saddle wasn't followed down to the reactants and the products."]}}]}}, "comparison": {"about": "These are calculated steps on ideal slabs, and no forecast of whether or where a film grows, even where the methods agree. A rule that we built on such steps called 22 of 50 published cases of selective deposition rightly (44%), where always saying “no selectivity” gets 25. What follows comes from the same states as the rates above. The precursor's uptake is how often an empty site gains it for at least a second. Where the bound molecule stays that long, every collision is assumed to count, less any that a calculated saddle before that state turns back. Otherwise it's the collisions times the chance of its likeliest reaction that leaves its central atom there. It has a range where a product can fall back or carry that atom off, or where the whole molecule, if it ignored its neighbours, would fill most sites but leaves within a second, as the further step that uses that state up takes a second or no time. Where r²SCAN+rVV10 has a by-product leave within that second, its calculated exit is the further step, and gives no range. By our own criterion the inhibitor stays where a lone molecule takes the layer's form within 100 s at 100 Pa, and then can't return to the gas within a second. A form that loses an H to a metal, or an acidic one to a bare metallic nitride's N or a metal's adsorbed O (whose hop to the metal is assumed), stays instead unless it's over 0.2 eV uphill in free energy, with that H adsorbed or gone as H₂ at 0.1 Pa, and always where we lack the H's energy. The layer is then taken to be complete, unless heat removes one of its molecules, or takes one over the top of a scission on a metal (other than a β hydrogen's), within a second, which may only thin it, and the precursor then has no rate. Nor has it where a form that wouldn't last crosses such a top, or loses one of two fragments other than H, sooner than it returns to the gas. Otherwise, where no form stays the surface is taken to be clean, though a few molecules may still break there, and where only another form does, whose layer wasn't calculated, the precursor has no rate. A layer is full by our own cut-off on what a further molecule gains, and a missing molecule's site is as it was before the inhibitor came. Further bonds, cross-links and reactions of a molecule's leftover ligands are left out, and only a few sorts of loss were searched. A form that has given off a by-product is assumed not to return, though on a hydroxylated oxide it might, by taking a neighbouring OH's proton.", "the_inhibitor's_fate": {"Ru(10-10)": {"note": "These leave out a possible way of decomposing, which wasn't searched.", "r²SCAN+rVV10": ["thins or decomposes", "thins or decomposes", "thins or decomposes"], "rev-vdW-DF2": ["thins or decomposes", "thins or decomposes", "thins or decomposes"], "optB88-vdW": ["thins or decomposes", "thins or decomposes", "thins or decomposes"]}, "SiO₂": {"r²SCAN+rVV10": ["stays", "is thinned by heat", "is thinned by heat"], "rev-vdW-DF2": ["stays", "is thinned by heat", "is thinned by heat"], "optB88-vdW": ["stays", "is thinned by heat", "is thinned by heat"], "HSE06-D3(BJ)": ["stays", "is thinned by heat", "is thinned by heat"], "ωB97M-V": ["stays", "is thinned by heat", "is thinned by heat"]}}, "log10_of_the_precursor's_uptake_on_Ru(10-10)_over_that_on_SiO₂": {"without the inhibitor": {"r²SCAN+rVV10": [1.0, 1.8, 2.2], "rev-vdW-DF2": [2.0, 2.5, 2.8], "optB88-vdW": [0.0, 0.4, 1.0], "spread": [2.0, 2.1, 1.8]}}, "at_400_C": {"the inhibitor": "By r²SCAN+rVV10, on Ru(10-10) the inhibitor thins or decomposes, and on SiO₂ it is thinned by heat. On Ru(10-10) the layer's form lasts only if the H that it loses is carried off. On Ru(10-10) heat breaks up a better-held molecule of the layer in very roughly 10^-10 s (C₅H₁₄NSi* → CH₂* + C₄H₁₂NSi*, -0.3 eV), though its fragments may rejoin. What that leaves can differ from the calculated gap. On SiO₂ the inhibitor's own barrier is rough, as its top is no saddle. On SiO₂ heat removes a better-held molecule of the layer in very roughly 10^-2 s (C₃H₉OSi* + H* → C₃H₁₀OSi, +2.2 eV), but that uses up the acidic H, and so only thins it. What that leaves can differ from the calculated gap.", "without the inhibitor": "By r²SCAN+rVV10, on Ru(10-10) the precursor binds by 7.4 eV and stays, and is assumed to be taken up at every collision, which is an upper limit, as any barrier on its way in is left out. On SiO₂ the precursor is taken up by reacting (O–H* + MoCl₅ → O–MoCl₄* + HCl), at about 10^2 s⁻¹. On SiO₂ that reaction may have an easier way than the one that is given, so the rate may be too low. Its calculated uptake is at least tenfold faster on Ru(10-10) by r²SCAN+rVV10 and rev-vdW-DF2, but within tenfold on the two by optB88-vdW. It's over 1 s⁻¹ on both by all 3 methods."}}}